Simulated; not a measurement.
{"formula": "La2Ni2In", "space_group": "P4/mbm", "property": "core-level shift in X-ray photoemission", "of": {"line": "La 3d", "reference": "fcc lanthanum, in space group 225"}, "method": {"name": "r²SCAN without spin–orbit coupling, with a core electron lifted to the Fermi level on one atom in a supercell of 40 atoms, and the valence electrons relaxed (ΔSCF). Our own script subtracts the reference crystal's result", "program": "VASP 6.6.1", "known_error": "We have set no line of La against a measurement, and it may miss by more than other elements' did. In our tests on 43 lines of metals it missed the measured shifts by 0.3 eV on average, and Pd's and Pt's in intermetallics were about 0.6 too high."}, "notes": ["A real line of La is often split, since a hole can change the filling of the f shell or couple to it, and this gives only one energy for it. The shell needn't screen the hole here as it does in the reference, which can itself shift the line by 1 eV or more. In our tests, a second code's shift was 0.7 eV lower than VASP's for La in LaN, and 1.2 for Ce in CeO₂.", "A positive shift is a higher binding energy than the reference's. The initial-state part is from the level's depth in the ground state, and the screening part is positive where the hole is screened less well than in the reference. Satellites, vibrations and surfaces are left out.", "The level's depth is from the crystal's own cell, and the screening part from two runs of the supercell with the same settings, with the hole and without. There the hole's atom is a species of its own, and the others may have softer PAW files.", "The reference was calculated at its structure as relaxed in r²SCAN.", "The remaining notes are on the crystal's structure and ground state.", "A real form can lie above another if it is made at high pressure or temperature. DFT can also misrank two forms, as r²SCAN puts rutile above anatase, and hcp Co above bcc."], "values": {"binding_energy_shift_eV": 0.18, "initial_state_part_eV": -0.74, "screening_part_eV": 0.92, "counted_from": "the Fermi level", "reference_counted_from": "the Fermi level"}, "structure": {"cell": {"a": 7.615, "c": 3.889}, "sites": [["La", "4g", 0.178, 0.678, 0], ["Ni", "4h", 0.3835, 0.8835, 0.5], ["In", "2b", 0, 0, 0.5]], "relaxed_in": "r²SCAN", "starting_structure": "a calculated one from the Materials Project"}, "ground_state": {"method": "r²SCAN", "program": "our DFT code", "energy_above_hull_meV_per_atom": 16, "magnetic_order": "none"}, "notes_on_the_results": {"notes": ["Only the shift is given, since we have no measured line of the reference to set a scale.", "The remaining notes are on the crystal's structure and ground state.", "The crystal lies 16 meV per atom above another structure of this formula, one built by analogy with a form of Sm₂Ni₂In, in space group Cmmm."]}, "run_times": {"this_property": ["VASP, r²SCAN ground state with its core levels, 2 runs: 25 s (1 atom, 18×18×18 k-mesh) and 18 min (10 atoms, 400 k-points) on 16 vCPUs (AMD EPYC).", "VASP, r²SCAN ΔSCF core-level binding energy from a ground state and a core-hole run, 2 runs (3×3×3 k-mesh): 32 min (27 atoms) and 95 min (40 atoms) on 16 vCPUs (AMD EPYC).", "Together these used 39 vCPU-hours.", "Its runs, timed or not, include those on its reference."]}}